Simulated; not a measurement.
{"material": "amorphous Al₆₅Hf₃₅ oxide", "family": "amorphous high-κ oxides", "design": {"base": "Hf", "second": "Al", "second_percent": 65, "third": null, "third_percent": 0, "fourth": null, "fourth_percent": 0, "nitrogen": 0}, "nominal_atomic_percent": {"Al": 24.3, "Hf": 13.08, "O": 62.62}, "method": "One cell of this glass, which learned potentials quenched from the melt and DFT then relaxed. One cell's values scatter about the glass's. Springs kept the hot anions from pairing. So fast a quench leaves more disorder than a real glass has, and the composition may really crystallise or unmix. VASP then calculated the cells in r²SCAN+rVV10 at one k-point, without spin. A cell counts as relaxed if no force is over 0.15 eV/Å. A learned potential proposes how the ions follow a strain or a field, and directions in which it slides are pinned. That can leave one cell's modulus a fifth too high. The moduli are Voigt's averages, an upper bound. Neighbours are counted within 1.32 times the cation's usual distance to its three nearest anions, and their means are over the cations. The mean bond length averages each kind of bond's median. The formation energy is from the elements' crystals and molecules, whose runs had their own cutoff and k-meshes, with no correction. The electrons' responses are plain r²SCAN's. The spectrum is of independent electrons on a finer mesh, with the empty bands raised by HSE06's shift. Tauc's line is fitted where α is 30,000 to 200,000 per cm, and no gap is given where it ends well below the cells' lowest transitions. The index is at 633 nm, from ε∞ in a finite field, with that spectrum's dispersion.", "check_against_measurements": {"summary": "Against measurements on dense films and bulk glasses of oxides and oxynitrides, this method's mean error, and its root-mean-square error in a change, were: density 1% low and 5% (45 cases); Young's modulus 18% low and 21% (29 cases); index 1% high and 3% (34 cases); dielectric constant κ 3% low and 37% (76 cases); Tauc gap 13% low and 23% (31 cases, and 1 with no value). Over amorphous materials of all sorts, they were 1% high and 2% for 50 bond lengths, and 1% high and 13% for 53 coordination numbers. No formation energy or thermal conductivity was compared.", "properties": {"density": {"bar": "met", "least_change_taken_as_resolved": "12%"}, "Young's modulus": {"bar": "missed, with an error in a change of 21% (23% among films), against a bar of 11% and 64% for predicting no change", "least_change_taken_as_resolved": "26%"}, "refractive index": {"bar": "missed, with an error in a change of 4.1% among films, against a bar of 3.5% and 19% for predicting no change", "least_change_taken_as_resolved": "7%"}, "dielectric constant κ": {"bar": "missed, with an error in a change of 37% (45% among films), against a bar of 15% and 90% for predicting no change", "least_change_taken_as_resolved": "57%"}, "Tauc gap": {"bar": "missed, with an error in a change of 23%, against a bar of 9% and 39% for predicting no change", "least_change_taken_as_resolved": "26%"}, "mean bond length": {"bar": "missed, with an error in a change of 2.7% among films, against a bar of 2% and 22% for predicting no change", "least_change_taken_as_resolved": "4%"}, "mean coordination number": {"bar": "missed, with an error in a change of 13% (15% among films), against a bar of 10% and 69% for predicting no change", "least_change_taken_as_resolved": "17%"}}}, "atoms_in_the_cell": {"Al": 24, "Hf": 13, "O": 62}, "density_g_per_cm3": 6.019, "youngs_modulus_gpa": 170.353, "mean_coordination": 5.216, "mean_bond_length_angstrom": 1.933, "formation_energy_ev_per_atom": -3.416, "static_dielectric_constant": 13.926, "refractive_index": 1.87, "tauc_gap_ev": 5.817, "bulk_modulus_gpa": 150.601, "shear_modulus_gpa": 64.947, "electronic_dielectric_constant": 3.422, "hse06_gap_between_levels_at_gamma_ev": 5.525, "failures": [], "structure_from_the_learned_potential": {"cubic_cell_side_angstrom": 10.308, "positions_angstrom": {"Al": [[1.207, 7.486, 5.538], [0.402, 8.75, 0.987], [9.249, 5.192, 6.719], [10.186, 1.517, 8.723], [2.07, 2.465, 0.065], [2.654, 1.308, 3.966], [6.728, 0.746, 6.68], [9.154, 6.103, 1.332], [1.442, 4.679, 1.896], [7.815, 0.226, 9.518], [6.746, 1.736, 3.546], [9.945, 4.447, 9.633], [5.135, 9.61, 8.938], [1.176, 4.139, 5.036], [9.755, 6.077, 4.222], [9.339, 9.197, 3.775], [2.793, 8.888, 2.99], [6.914, 5.331, 3.54], [2.347, 1.251, 7.211], [7.639, 2.908, 7.972], [9.447, 9.557, 6.89], [7.211, 3.824, 0.886], [6.171, 8.546, 2.912], [4.066, 9.995, 5.94]], "Hf": [[4.72, 3.295, 5.444], [5.849, 5.207, 8.153], [9.773, 1.648, 1.669], [3.613, 7.124, 0.581], [4.509, 3.974, 2.282], [2.178, 5.04, 8.003], [4.606, 0.891, 1.725], [7.198, 7.297, 10.048], [2.013, 8.324, 8.336], [4.844, 2.381, 9.044], [9.67, 1.854, 5.252], [6.948, 7.697, 5.838], [4.045, 6.6, 5.082]], "O": [[9.158, 2.935, 8.924], [3.057, 9.951, 4.464], [6.395, 3.722, 4.219], [8.56, 1.666, 3.553], [3.12, 5.305, 1.528], [6.764, 7.741, 1.509], [2.353, 6.561, 9.399], [4.39, 8.397, 2.282], [5.37, 6.387, 9.884], [0.805, 4.99, 3.489], [4.061, 2.301, 3.439], [6.781, 9.144, 9.372], [2.492, 7.541, 4.249], [9.258, 7.739, 0.744], [6.214, 4.971, 1.907], [9.221, 0.052, 8.457], [1.395, 2.945, 1.693], [6.054, 0.086, 2.823], [6.137, 2.46, 1.892], [3.835, 2.706, 0.682], [1.95, 8.054, 1.604], [8.335, 6.194, 5.462], [8.144, 1.869, 6.544], [8.358, 0.743, 0.713], [10.268, 7.759, 4.156], [7.723, 4.586, 7.476], [5.66, 3.021, 7.239], [3.444, 1.609, 5.868], [9.815, 10.137, 5.235], [5.964, 6.76, 4.081], [1.354, 3.761, 9.372], [8.83, 3.352, 1.319], [6.868, 1.364, 8.559], [2.73, 0.398, 2.259], [3.971, 4.337, 8.653], [4.975, 8.404, 5.649], [0.928, 9.098, 9.678], [0.38, 8.316, 6.938], [0.633, 1.504, 7.123], [3.834, 8.587, 9.404], [5.065, 5.35, 6.312], [5.165, 0.071, 7.351], [2.914, 1.776, 8.772], [2.688, 9.816, 7.132], [8.556, 5.752, 2.946], [10.182, 9.883, 2.348], [2.513, 4.05, 6.214], [10.28, 5.408, 8.156], [9.801, 3.792, 5.686], [7.661, 9.431, 6.6], [2.639, 6.895, 6.738], [4.977, 0.588, 10.124], [6.398, 3.643, 9.622], [1.223, 2.3, 4.385], [3.922, 4.802, 4.051], [0.301, 5.362, 0.79], [6.806, 7.011, 7.776], [0.518, 5.858, 5.709], [8.168, 5.415, 10.307], [0.661, 1.354, 10.272], [7.652, 8.681, 4.011], [5.962, 1.317, 5.145]]}}, "structure_relaxed_by_dft": {"cubic_cell_side_angstrom": 10.299, "positions_angstrom": {"Al": [[1.202, 7.483, 5.534], [0.399, 8.745, 0.984], [9.244, 5.194, 6.719], [10.183, 1.521, 8.721], [2.082, 2.448, 0.064], [2.648, 1.311, 3.951], [6.716, 0.753, 6.672], [9.149, 6.094, 1.333], [1.446, 4.679, 1.89], [7.814, 0.228, 9.515], [6.74, 1.75, 3.544], [9.933, 4.442, 9.627], [5.135, 9.594, 8.926], [1.173, 4.14, 5.03], [9.74, 6.068, 4.222], [9.327, 9.192, 3.777], [2.781, 8.883, 2.984], [6.899, 5.331, 3.524], [2.343, 1.248, 7.2], [7.626, 2.909, 7.975], [9.429, 9.549, 6.89], [7.207, 3.808, 0.885], [6.17, 8.552, 2.911], [4.056, 9.982, 5.932]], "Hf": [[4.713, 3.291, 5.435], [5.845, 5.2, 8.152], [9.787, 1.656, 1.684], [3.622, 7.116, 0.579], [4.505, 3.965, 2.264], [2.182, 5.028, 8.006], [4.598, 0.879, 1.725], [7.202, 7.292, 10.04], [2.007, 8.31, 8.328], [4.845, 2.357, 9.02], [9.658, 1.855, 5.254], [6.934, 7.691, 5.836], [4.03, 6.58, 5.082]], "O": [[9.15, 2.934, 8.921], [3.054, 9.948, 4.455], [6.389, 3.72, 4.202], [8.554, 1.664, 3.553], [3.118, 5.298, 1.516], [6.75, 7.726, 1.515], [2.358, 6.548, 9.388], [4.386, 8.403, 2.273], [5.362, 6.376, 9.883], [0.798, 4.987, 3.481], [4.056, 2.298, 3.428], [6.781, 9.136, 9.368], [2.489, 7.541, 4.247], [9.246, 7.731, 0.73], [6.208, 4.967, 1.894], [9.212, 0.064, 8.445], [1.408, 2.944, 1.692], [6.053, 0.094, 2.836], [6.133, 2.456, 1.889], [3.839, 2.686, 0.679], [1.942, 8.042, 1.6], [8.33, 6.198, 5.468], [8.133, 1.876, 6.541], [8.371, 0.75, 0.713], [10.253, 7.751, 4.151], [7.722, 4.589, 7.478], [5.675, 3.024, 7.228], [3.441, 1.611, 5.859], [9.797, 10.127, 5.238], [5.953, 6.753, 4.082], [1.354, 3.746, 9.368], [8.832, 3.352, 1.326], [6.86, 1.356, 8.552], [2.713, 0.396, 2.251], [3.971, 4.314, 8.642], [4.964, 8.396, 5.65], [0.922, 9.094, 9.665], [0.369, 8.304, 6.934], [0.63, 1.516, 7.114], [3.832, 8.573, 9.386], [5.053, 5.344, 6.314], [5.145, 0.091, 7.35], [2.91, 1.762, 8.764], [2.674, 9.804, 7.112], [8.543, 5.749, 2.945], [10.173, 9.871, 2.352], [2.526, 4.05, 6.192], [10.279, 5.404, 8.152], [9.787, 3.795, 5.682], [7.642, 9.428, 6.598], [2.626, 6.879, 6.737], [4.975, 0.572, 10.118], [6.4, 3.622, 9.608], [1.212, 2.301, 4.371], [3.923, 4.801, 4.032], [0.306, 5.362, 0.782], [6.798, 7.012, 7.783], [0.519, 5.852, 5.703], [8.163, 5.401, 10.297], [0.669, 1.345, 10.267], [7.643, 8.674, 4.015], [5.955, 1.33, 5.142]]}}, "run_times": ["melt and quench on the learned potential PET-MAD-S 1.6, 6 runs (99 atoms): 6,459 to 6,876 s each on 4 vCPUs (AMD EPYC).", "r²SCAN+rVV10 relaxation in VASP, 6 runs (99 atoms): 202 to 462 s each on 16 vCPUs (AMD EPYC, Intel Xeon).", "r²SCAN response to a field in VASP, 4 runs (99 atoms): 540 to 1,547 s each on 16 vCPUs (AMD EPYC, Intel Xeon).", "r²SCAN+rVV10 force constants in VASP, 4 runs (99 atoms): 486 to 800 s each on 16 vCPUs (AMD EPYC, Intel Xeon).", "r²SCAN+rVV10 elastic constants in VASP, 6 runs (99 atoms): 595 to 1,334 s each on 16 vCPUs (AMD EPYC, Intel Xeon).", "HSE06 levels in VASP, 4 runs (99 atoms): 114 to 201 s each on 16 vCPUs (AMD EPYC).", "r²SCAN optical spectrum in VASP, 4 runs (99 atoms): 350 to 662 s each on 16 vCPUs (AMD EPYC, Intel Xeon)."]}